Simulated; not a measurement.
{"formula": "LaYPdPt", "space_group": "Amm2", "property": "relaxed structure and formation energy", "method": {"name": "r²SCAN", "program": "our DFT code", "known_error": "On alloys and other crystals with few anions or none in our tests, it missed measured formation enthalpies by 0.05 eV per atom and volumes by 1.5% on average. Its competing phases and elements may have used any of our builds. Put on one zero, their energies agreed within 0.13 meV per atom in nine of ten, but about one magnetic run in fifty ended in another state."}, "notes": ["A learned potential took the relaxation's first steps, and DFT finished it. No distortion of lower symmetry was looked for, except any that an order of spins or orbitals brings, so the crystal may be unstable against one.", "The values with spin–orbit coupling rest on a further run, with no atom moved. All the others leave it out. In our tests on six compounds, our DFT code and VASP differed by 0.01 eV per atom on average in the coupling's effect on the formation energy.", "The hull is built from a list of measured and predicted phases of these elements, in the same method. Most of those were relaxed by a learned potential and then loosely by DFT, which in a few left the potential's cell as it was.", "In our tests the cohesive energies of 22 transition metals missed by 0.4 eV per atom on average, and a compound carries its elements' errors in proportion.", "The states at the Fermi level are averaged over about 0.1 eV.", "Our list of phases has no other structure of this formula, so none was compared."], "values": {"formation_energy_eV_per_atom": -1.087, "energy_above_hull_meV_per_atom": 20, "cohesive_energy_eV_per_atom": 5.55, "band_gap_eV": 0.0, "states_at_fermi_level_per_eV_per_atom": 0.63, "unenhanced_sommerfeld_coefficient_mJ_per_K2_per_mol_of_atoms": 1.49, "density_g_per_cm3": 9.25, "volume_Å3_per_atom": 23.76, "magnetic_order": "none", "formation_energy_with_spin_orbit_eV_per_atom": -1.07, "band_gap_with_spin_orbit_eV": 0.0, "states_at_fermi_level_with_spin_orbit_per_eV_per_atom": 0.63, "dimensions_of_bonding": 3, "is_polar": true, "nearest_neighbours_Å": {"La–Pt": 2.95, "Pd–Pt": 2.96, "Y–Pt": 3.02}, "neighbours": {"La": "3 Pt (1 at 2.95 and 2 at 3.12 Å), 4 Pd at 3.04 Å, 2 Y at 3.73 Å and 2 La at 3.84 Å", "Y": "4 Pt at 3.02 Å, 3 Pd (1 at 3.04 and 2 at 3.06 Å) and 2 La at 3.73 Å", "Pd": "2 Pt at 2.96 Å, 3 Y (1 at 3.04 and 2 at 3.06 Å) and 4 La at 3.04 Å", "Pt": "3 La (1 at 2.95 and 2 at 3.12 Å), 2 Pd at 2.96 Å and 4 Y at 3.02 Å"}, "shortest_distances_of_other_pairs_Å": {"Y–Y": 3.84, "Pd–Pd": 3.84, "Pt–Pt": 3.84}, "lowest_mixture_of_other_formulas": [{"formula": "La2PdPt", "space_group": "P2_1/m", "share_of_atoms": 0.5, "formation_energy_eV_per_atom": -1.068, "structure_is_from": "Alexandria"}, {"formula": "Y2PdPt", "space_group": "Pmc2_1", "share_of_atoms": 0.5, "formation_energy_eV_per_atom": -1.147, "structure_is_by_analogy": true}], "energy_above_that_mixture_meV_per_atom": 20}, "structure": {"cell": {"a": 4.568, "b": 3.842, "c": 10.829}, "sites": [["La", "2a", 0, 0, 0], ["Y", "2b", 0.5, 0, 0.2724], ["Pd", "2b", 0.5, 0, 0.5529], ["Pt", "2a", 0, 0, 0.7273]], "relaxed_in": "r²SCAN", "before_relaxation": {"source": "a calculated one from the Alexandria database", "space_group": "Amm2", "cell": {"a": 4.592, "b": 3.86, "c": 10.838}, "sites": [["La", "2a", 0, 0, 0], ["Y", "2b", 0.5, 0, 0.2726], ["Pd", "2b", 0.5, 0, 0.5519], ["Pt", "2a", 0, 0, 0.7272]]}}, "notes_on_the_results": {"notes": ["The formation energy is relative to double hcp La, hcp Y (ferromagnetic in r²SCAN, unlike the real metal; the moments lower that metal by about 40 meV per Y atom), fcc Pd (ferromagnetic in r²SCAN, unlike the real metal; the moments lower that metal by about 10 meV per Pd atom) and fcc Pt.", "No lower state came from starting with parallel or opposed spins."]}, "run_times": {"relaxation_and_ground_state": ["The learned potential PET-MAD, first guess at the structure, which DFT may not use (4 atoms): 18 s on 4 vCPUs (AMD EPYC).", "Our DFT code, r²SCAN single point, 10 runs: from 10 s (4 atoms, 384 k-points, light settings) to 49 s (8 atoms, 192 k-points, spin-polarised, light settings) on 4 vCPUs (AMD EPYC), summing to 4.0 min.", "Our DFT code, r²SCAN relaxation (4 atoms, 420 k-points, 5 steps): 22 s on 4 vCPUs (AMD EPYC).", "Our DFT code, r²SCAN relaxation (4 atoms, 2,160 k-points, 5 steps): 20 s on 16 vCPUs (AMD EPYC).", "Our DFT code, r²SCAN single point with band energies (4 atoms, 480 k-points, bands at 369 k-points): 24 s on 4 vCPUs (AMD EPYC).", "Our DFT code, r²SCAN single point with density of states (4 atoms, 1,755 k-points): 40 s on 4 vCPUs (AMD EPYC).", "Our DFT code, r²SCAN+SOC single point with density of states (4 atoms, 1,755 k-points): 30 s on 16 vCPUs (AMD EPYC).", "Together these used 36 vCPU-minutes."]}}